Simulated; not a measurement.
{"formula": "Er2MgSe4", "space_group": "Fd-3m", "property": "lattice thermal conductivity", "of": {"temperature_K": 600}, "method": {"name": "the phonons' Boltzmann equation with three-phonon, four-phonon and isotope scattering, and wave-like tunnelling between branches, on forces from r²SCAN+rVV10", "program": "Our DFT code, phono3py 4.13 and FourPhonon 1.3, with our own scripts for the force constants", "known_error": "In our test of r²SCAN near 300 K on 44 crystals that are bonded in three dimensions, it lay typically 13% above single crystals' measured values and 50% above polycrystals', and one in ten was off by a factor of 2."}, "notes": ["The crystal is taken as perfectly ordered, and any mixing of its elements on one kind of site, as in a solid solution, would usually lower the conductivity, and greatly if their masses differ widely.", "The conductivity is a mean over directions, for the perfect lattice as it is at 0 K, whether or not that survives to this temperature.", "The force constants were fitted to the forces in 44 randomly displaced supercells, with Born charges found by perturbation theory in our DFT code with r²SCAN.", "The strongest bonds set the cubic forces' share, which says little of a loosely held atom.", "The carriers' medians are weighted by the heat that each mode carries, and that of the free path needn't be the product of the other two. These medians follow whichever modes still carry the heat, so more scattering can raise them.", "Branches are counted from the lowest at each wavevector.", "The phonons' mesh has 729 wavevectors, and a listed mode's share of the heat is that of all its equivalent wavevectors together. The modes nearest Γ also stand for the longer waves that the mesh misses, so their shares, and those of the lowest frequencies, depend on the mesh. The four-phonon rates are sampled at random, so the lifetime and share of a mode that is scattered mostly that way can be far off.", "Tunnelling between branches is in the conductivity, and is left out of the shares of the heat and of the medians.", "The 4f levels of Er, which scatter phonons and hold heat in a real crystal, are left out.", "Wavevectors q are in the reciprocal axes of the conventional cell.", "Our tests of these vibrations against measurement had no crystal with a partly filled 4f shell in the core.", "The remaining notes are on the crystal's structure and ground state.", "Er is calculated as trivalent, with its 4f electrons held in the core, so their moment and levels are left out. Its PAW file is pslibrary's, regenerated with an added f projector that was set by agreement with VASP.", "The gap in r²SCAN+rVV10 is typically 20 to 30% too narrow, by our tests."], "caution": "The crystal's structure or ground state is in some doubt; see the notes after the results.", "values": {"conductivity_W_per_m_K": 2.4, "isotopically_pure_conductivity_W_per_m_K": 2.4, "conductivity_in_100_nm_grains_W_per_m_K": 1.5, "frequency_below_which_heat_is_carried_in_100_nm_grains_cm-1": {"50%": 39, "90%": 108}, "percent_of_heat_by_the_lowest_three_branches_in_100_nm_grains": 57, "lattice_thermal_diffusivity_mm2_per_s": 1.6, "isochoric_heat_capacity_MJ_per_m3_K": 1.51, "heat_carriers": {"median_free_path_nm": 56, "median_speed_km_per_s": 1.8, "median_lifetime_ps": 20, "percent_of_heat_capacity_that_carries_half_the_heat": 0.65}, "frequency_below_which_heat_is_carried_cm-1": {"50%": 28, "90%": 79}, "percent_of_heat_by_frequency_cm-1": {"0 to 20": 20, "20 to 40": 48, "40 to 60": 14, "60 to 80": 9, "80 to 100": 2, "100 to 120": 3, "over 120": 5}, "percent_of_heat_by_branch": {"1": 22, "2": 26, "3": 23, "4": 2, "5": 1, "6": 8, "7 to 42": 17}, "modes_that_carry_the_most_heat": [{"branch": 3, "at": "q = (1/9, 1/9, 1/9)", "equivalent_wavevectors": 8, "frequency_cm-1": 23, "speed_km_per_s": 4.0, "lifetime_ps": 75, "percent_of_heat": 11.9}, {"branch": 3, "at": "q = (2/9, 0, 0)", "equivalent_wavevectors": 6, "frequency_cm-1": 23, "speed_km_per_s": 3.5, "lifetime_ps": 55, "percent_of_heat": 4.8}, {"branch": 1, "at": "q = (1/9, 1/9, 1/9)", "equivalent_wavevectors": 8, "frequency_cm-1": 10, "speed_km_per_s": 1.7, "lifetime_ps": 140, "percent_of_heat": 4.0}, {"branch": 2, "at": "q = (1/9, 1/9, 1/9)", "equivalent_wavevectors": 8, "frequency_cm-1": 10, "speed_km_per_s": 1.7, "lifetime_ps": 140, "percent_of_heat": 4.0}, {"branch": 1, "at": "q = (1/3, 1/9, 1/9)", "equivalent_wavevectors": 24, "frequency_cm-1": 20, "speed_km_per_s": 2.0, "lifetime_ps": 37, "percent_of_heat": 3.2}, {"branch": 1, "at": "q = (2/9, 0, 0)", "equivalent_wavevectors": 6, "frequency_cm-1": 14, "speed_km_per_s": 2.1, "lifetime_ps": 100, "percent_of_heat": 3.2}, {"branch": 2, "at": "q = (2/9, 0, 0)", "equivalent_wavevectors": 6, "frequency_cm-1": 14, "speed_km_per_s": 2.1, "lifetime_ps": 100, "percent_of_heat": 3.2}, {"branch": 2, "at": "q = (1/3, 1/9, 1/9)", "equivalent_wavevectors": 24, "frequency_cm-1": 21, "speed_km_per_s": 1.8, "lifetime_ps": 44, "percent_of_heat": 3.1}], "heat_capacity_weighted_anharmonic_linewidth_percent_of_frequency": 3.1, "cubic_forces_at_classical_thermal_displacements_percent_of_harmonic": 28, "four_phonon_percent_of_heat_carrying_phonons_scattering": 21, "tunnelling_percent_of_conductivity": 9}, "structure": {"origin_choice": 2, "cell": {"a": 11.488}, "sites": [["Er", "16c", 0, 0, 0], ["Mg", "8b", 0.375, 0.375, 0.375], ["Se", "32e", 0.2452, 0.2452, 0.2452]], "relaxed_in": "r²SCAN+rVV10", "starting_structure": "a calculated one from the Materials Project"}, "ground_state": {"method": "r²SCAN+rVV10", "program": "our DFT code", "energy_above_hull_meV_per_atom": 4, "magnetic_order_without_4f_moments": "none"}, "notes_on_the_results": {"notes": ["The conductivity would be 29% higher without four-phonon scattering, and unchanged in the relaxation-time approximation.", "Our own correction for the longest sound waves, which phono3py's mesh samples poorly, gives 14% of the conductivity.", "The grains' walls are taken to scatter every phonon. The conductivity in grains includes 0.19 W/(m K) of tunnelling, which was calculated again with the walls' scattering added to the modes' widths.", "Tunnelling isn't calculated again for the mean values without four-phonon scattering and with one isotope of each element, but is held at 0.20 W/(m K).", "By the fitted force constants, the lowest optical mode at Γ is 42 cm⁻¹, with 67% of its kinetic energy on Er and 33% on Se; and the lowest mode of the waves that double the cell, at L, is 32 cm⁻¹, moving the atoms mostly across the wavevector, with 55% of its kinetic energy on Er and 43% on Se. Under 40 cm⁻¹ the fit can be off by tens of cm⁻¹, and can hide a weak instability. A mode can be low because its atoms are heavy, so these shares needn't show which atom is held most loosely.", "A separate calculation of its harmonic spectrum, by frozen waves, found no imaginary mode at its own wavevectors.", "The remaining notes are on the crystal's structure and ground state.", "Learned potentials relaxed some other structures of this formula and put them higher, and DFT didn't calculate them, so one may still be lower."]}, "run_times": {"this_property": ["Drawing of randomly displaced supercells: 1 s on 4 vCPUs (AMD EPYC).", "Our DFT code, r²SCAN+rVV10 single point, 48 runs: from 8 s (42 atoms, 4 k-points) to 56 s (70 atoms, 12 k-points) on 16 vCPUs (AMD EPYC), summing to 18 min.", "Our DFT code, r²SCAN DFPT permittivity and Born charges with their ground state (14 atoms, 4×4×4 k-mesh, 6×6×6 k-mesh for the field's response in a reduced basis): 3.5 min on 16 vCPUs (AMD EPYC).", "phono3py and FourPhonon, phonon Boltzmann transport with three-phonon scattering and randomly sampled four-phonon processes, after a fit of force constants to given forces (14 atoms, 729 three-phonon q-points): 1.8 min on 16 vCPUs (AMD EPYC).", "Together these used 6.2 vCPU-hours."]}}